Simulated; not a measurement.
{"formula": "BaAg2SiSe4", "space_group": "I-42m", "property": "surface energy and band edges", "of": {"face": "(1 0 1)", "termination": "half a plane of Ba, with Se at 0.84 Å beneath it as cut"}, "method": {"name": "r²SCAN+rVV10 on a slab, with HSE06 for the band edges that are marked so", "program": "dft", "known_error": "In our tests on ten faces, ionisation energies were on average 0.4 eV off in HSE06 and 0.8 in r²SCAN, and up to 1.1 and 1.7 too low (MgO), and seven faces' affinities 0.3 and 0.4 eV off on average, and up to 0.9 and 1.2; the surface energy is untested."}, "notes": ["The cut leaves half of one plane on each side, and a face that ends in a whole plane can have very different values.", "The cut breaks 10.4 Ba–Se (3.36 to 3.41 Å) and 5.2 Ag–Se (2.69 Å) bonds per nm², for the two new faces together.", "The slab is bare and stoichiometric. A learned potential (PET-OMat) chose its cut and starting positions, from which r²SCAN+rVV10 relaxed it, with its middle held. A reconstruction may have been missed.", "The remaining notes are on the crystal's structure and ground state.", "r²SCAN+rVV10 puts Cu's and Ag's filled d levels too high, so such a compound's gap is typically 0.6 to 1.1 eV too narrow, and can close."], "values": {"surface_energy_J_per_m2": 0.55, "ionisation_energy_eV": 3.23, "electron_affinity_eV": 2.55, "ionisation_energy_hse06_eV": 3.51, "electron_affinity_hse06_eV": 2.31, "gap_at_face_eV": 0.67, "tensile_surface_stress_averaged_over_directions_N_per_m": 0.5, "outer_atoms_move_out_from_slab_middle_A": {"Ba": -0.47}}, "structure": {"cell": {"a": 7.073, "c": 8.221}, "sites": [["Ag", "4d", 0, 0.5, 0.25], ["Ba", "2a", 0, 0, 0], ["Si", "2b", 0, 0, 0.5], ["Se", "8i", 0.1887, 0.1887, 0.3458]], "relaxed_in": "r²SCAN+rVV10", "starting_structure": "a calculated one from the Open Quantum Materials Database", "slab": {"atoms": 64, "thickness_A": 21.4, "surface_cell": {"a": 7.07, "b": 10.84, "gamma": 90.0}}}, "ground_state": {"method": "r²SCAN+rVV10", "program": "dft", "energy_above_hull_meV_per_atom": 0, "magnetic_order": "none"}, "notes_on_the_results": {"notes": ["Relaxing forms new Ag–Ag bonds of 2.92 Å."]}, "run_times": {"this_property": ["The learned potential PET-OMat, first guess at the structure, which DFT may not use (8 atoms): 10 s on 4 vCPUs (AMD EPYC).", "The learned potential PET-OMat, screening and relaxations of candidate slabs, 3 runs (at most 128 atoms): from 42 s (1 face) to 7.0 min (13 faces) on 16 vCPUs (AMD EPYC), summing to 9.1 min.", "r²SCAN+rVV10 relaxation in a fixed cell, 6 runs (cell with vacuum): from 28 s (24 atoms, 12 k-points, 5 steps) to 3.1 min (64 atoms, 12 k-points, 6 steps) on 16 vCPUs (AMD EPYC), summing to 8.1 min.", "r²SCAN+rVV10 single point, 7 runs (cell with vacuum): from 19 s (24 atoms, 16 k-points) to 76 s (64 atoms, 12 k-points) on 16 vCPUs (AMD EPYC), summing to 5.0 min.", "r²SCAN+rVV10 single point, 5 runs: from 24 s (8 atoms, 144 k-points) to 57 s (16 atoms, 84 k-points) on 4 vCPUs (AMD EPYC), summing to 3.3 min.", "r²SCAN+rVV10 single point with band energies, 3 runs (cell with vacuum): from 68 s (40 atoms, 16 k-points, bands at 16 k-points) to 2.8 min (64 atoms, 12 k-points, bands at 14 k-points) on 16 vCPUs (AMD EPYC), summing to 5.0 min.", "r²SCAN+rVV10 single point with band energies (8 atoms, 5×5×5 k-mesh, bands at 1 k-point): 11 s on 4 vCPUs (AMD EPYC).", "HSE06 single point with band energies (8 atoms, 5×5×5 k-mesh, bands at 1 k-point): 39 s on 16 vCPUs (AMD EPYC).", "HSE06 single point, 2 runs (24 atoms, cell with vacuum): 8.1 min (9 k-points) and 12 min (6 k-points) on 16 vCPUs (AMD EPYC).", "HSE06 single point (48 atoms, 6 k-points, cell with vacuum): 54 min on 32 vCPUs (AMD EPYC).", "Together these used 42 vCPU-hours.", "These runs were for 3 cuts of its faces together."]}}